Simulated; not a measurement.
{"series": "Capture at the levels of Cl_O–S_O in β-Ga₂O₃", "what_changes": "the charge", "about": "These values are gathered from the members' own records, and the series may have further members that aren't given here. A pair of members is compared in the methods that have both. The methods disagree on it if two put it in opposite orders, each by more than any stated margin, and it's otherwise too close to tell if one is within that margin. Signs are counted likewise. A percentage is null where the mean size is within the margin. Agreement between methods doesn't show that they're right.", "quantities": [{"quantity": "the level above the valence band, in eV", "methods_and_checks": ["DFT, in supercells of 120 to 224 sites, with the screened hybrid HSE06, r²SCAN with 1/ε∞ of exact exchange (DD-r²SCAN), the middle-range hybrid HISS and plain r²SCAN. Each has its own band edges and its own curves, along the line between the two charges' minima. A small v is a vacancy. HSE06's levels passed their lab check, missing 55 measured ones, mostly in Si, Ge and GaN, by 0.13 eV on average (10% of the gap), while HISS's and r²SCAN's failed it. HSE06's differences within a host missed by 0.14 eV, nearly their own mean size, its only three in oxides were about 0.4 eV too shallow, and no gate oxide or silicon nitride was checked."], "members": [{"member": "(+3/+2)", "note": "It lies on site 1 of O's 3 kinds (3 Ga at a mean 1.91 Å in the crystal) and site 1 of O's 3 kinds (3 Ga at a mean 1.91 Å in the crystal). +2 is never the stable charge. Its own record has further notes.", "HSE06": 1.91, "DD-r²SCAN": 2.52, "HISS": 2.64, "r²SCAN": 0.77}, {"member": "(+2/+1)", "note": "It lies on site 1 of O's 3 kinds (3 Ga at a mean 1.91 Å in the crystal) and site 1 of O's 3 kinds (3 Ga at a mean 1.91 Å in the crystal). +2 is never the stable charge. Its own record has further notes.", "HSE06": 0.79, "DD-r²SCAN": 1.42, "HISS": 1.28, "r²SCAN": 0.08}], "agreement": {"margin": 0.03, "all methods": {"on_each_member's_sign": {"disagree": 0}, "on_each_pair's_order": {"disagree": 0}}, "DD-r²SCAN against HSE06": {"on_each_member's_sign": {"disagree": 0}, "on_each_pair's_order": {"disagree": 0}, "mean_absolute_difference_as_percent_of_the_mean_size": 45.9, "mean_absolute_difference_in_changes_between_members_as_percent_of_their_mean_size": 1.8}, "HISS against HSE06": {"on_each_member's_sign": {"disagree": 0}, "on_each_pair's_order": {"disagree": 0}, "mean_difference": 0.61, "mean_absolute_difference_as_percent_of_the_mean_size": 45.2, "mean_absolute_difference_in_changes_between_members_as_percent_of_their_mean_size": 21.4}, "r²SCAN against HSE06": {"on_each_member's_sign": {"disagree": 0}, "on_each_pair's_order": {"disagree": 0}, "mean_difference": -0.925, "mean_absolute_difference_as_percent_of_the_mean_size": 68.5, "mean_absolute_difference_in_changes_between_members_as_percent_of_their_mean_size": 38.4}}}, {"quantity": "the mean of the two charges' relaxation energies, in eV", "methods_and_checks": ["DFT, in supercells of 120 to 224 sites, with the screened hybrid HSE06, r²SCAN with 1/ε∞ of exact exchange (DD-r²SCAN), the middle-range hybrid HISS and plain r²SCAN. Each has its own band edges and its own curves, along the line between the two charges' minima. A small v is a vacancy. These missed their lab check: 20 in HSE06, mostly in GaN, were too large by 0.17 eV on average (53% of their mean), as an offset and not a factor, though changes within a host were good to 28%."], "members": [{"member": "(+3/+2)", "note": "It lies on site 1 of O's 3 kinds (3 Ga at a mean 1.91 Å in the crystal) and site 1 of O's 3 kinds (3 Ga at a mean 1.91 Å in the crystal). +2 is never the stable charge. Its own record has further notes. HSE06's, DD-r²SCAN's, HISS's and r²SCAN's rest on an extended curve. In r²SCAN the relaxation energy of Cl_O–S_O(+3) is from a calculated point that the curves leave out, where the carrier has partly spread.", "HSE06": 2.57, "DD-r²SCAN": 2.86, "HISS": 3.09}, {"member": "(+2/+1)", "note": "It lies on site 1 of O's 3 kinds (3 Ga at a mean 1.91 Å in the crystal) and site 1 of O's 3 kinds (3 Ga at a mean 1.91 Å in the crystal). +2 is never the stable charge. Its own record has further notes. r²SCAN's rests on an extended curve.", "HSE06": 1.13, "DD-r²SCAN": 1.19, "HISS": 1.19, "r²SCAN": 0.9}]}, {"quantity": "the classical barrier to capturing an electron, in eV, where the level is in the gap and the curves give one under 2.5", "methods_and_checks": ["DFT, in supercells of 120 to 224 sites, with the screened hybrid HSE06, r²SCAN with 1/ε∞ of exact exchange (DD-r²SCAN), the middle-range hybrid HISS and plain r²SCAN. Each has its own band edges and its own curves, along the line between the two charges' minima. A small v is a vacancy. These missed their lab check: half of 16 in HSE06 were 0.12 to 2.3 eV where the measured activation energy is under 0.09, so a high one doesn't show that the real capture is slow."], "members": [{"member": "(+3/+2)", "note": "It lies on site 1 of O's 3 kinds (3 Ga at a mean 1.91 Å in the crystal) and site 1 of O's 3 kinds (3 Ga at a mean 1.91 Å in the crystal). +2 is never the stable charge. Its own record has further notes. HSE06's, DD-r²SCAN's, HISS's and r²SCAN's rest on an extended curve.", "HSE06": 0.0, "DD-r²SCAN": 0.02, "HISS": 0.0, "r²SCAN": 0.01}, {"member": "(+2/+1)", "note": "It lies on site 1 of O's 3 kinds (3 Ga at a mean 1.91 Å in the crystal) and site 1 of O's 3 kinds (3 Ga at a mean 1.91 Å in the crystal). +2 is never the stable charge. Its own record has further notes. DD-r²SCAN's rests on an extended curve."}]}, {"quantity": "the classical barrier to capturing a hole, in eV, where the level is in the gap and the curves give one under 2.5", "methods_and_checks": ["DFT, in supercells of 120 to 224 sites, with the screened hybrid HSE06, r²SCAN with 1/ε∞ of exact exchange (DD-r²SCAN), the middle-range hybrid HISS and plain r²SCAN. Each has its own band edges and its own curves, along the line between the two charges' minima. A small v is a vacancy. These missed their lab check: half of 16 in HSE06 were 0.12 to 2.3 eV where the measured activation energy is under 0.09, so a high one doesn't show that the real capture is slow."], "members": [{"member": "(+3/+2)", "note": "It lies on site 1 of O's 3 kinds (3 Ga at a mean 1.91 Å in the crystal) and site 1 of O's 3 kinds (3 Ga at a mean 1.91 Å in the crystal). +2 is never the stable charge. Its own record has further notes.", "DD-r²SCAN": 0.05, "HISS": 0.09}, {"member": "(+2/+1)", "note": "It lies on site 1 of O's 3 kinds (3 Ga at a mean 1.91 Å in the crystal) and site 1 of O's 3 kinds (3 Ga at a mean 1.91 Å in the crystal). +2 is never the stable charge. Its own record has further notes. r²SCAN's rests on an extended curve.", "HSE06": 0.01, "DD-r²SCAN": 0.06, "HISS": 0.01}]}]}